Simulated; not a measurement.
{"formula": "Cr2MnCo", "space_group": "Pmmm", "property": "magnetocrystalline anisotropy and orbital moments", "method": {"name": "r²SCAN with spin–orbit coupling, in the projected form, by second variation, summed by tetrahedra", "program": "dft", "known_error": "On 20 ferromagnetic metals in our tests, given their measured structures and orders, it had the measured easy direction for 16 and the anisotropy constant within a factor of two for 10, but another order can reverse its sign. r²SCAN has no unique form for spins that can tilt. On 60 random magnets with small cells, in the DFT code but with smearing, older PAW data and coarser k-meshes, the spin–orbit part in its multicollinear form, which we trust less, differed from the projected form's by a median of 21%, and had the other sign for 6. In the projected form, second variation came within 10% of self-consistent runs for 56 of the 58 of those that had both."}, "notes": ["The anisotropy field is 2K/M, the magnetic hardness is √(K/μ₀M²), and the bound on the energy product is for a coercivity as large as that field.", "The anisotropy is for 0 K, and includes the dipolar energy. We haven't tested the orbital moments against measurements.", "The remaining notes are on the crystal's structure and ground state.", "r²SCAN puts the magnetic metals Cr, Fe and Co too low in energy beside many of their compounds, so one that has been made can seem unstable, most of all where that element is among its competing phases.", "r²SCAN can give a metal moments that are too large, or that the real one lacks, and can choose the wrong order.", "r²SCAN's large moments on Cr made several metals' volumes over 5% too large in our tests."], "caution": "Some of these results are doubtful; see the notes after them.", "structure": {"cell": {"a": 2.958, "b": 4.056, "c": 4.12}, "sites": [["Cr", "1a", 0, 0, 0], ["Cr", "1f", 0.5, 0.5, 0], ["Mn", "1d", 0.5, 0, 0.5], ["Co", "1g", 0, 0.5, 0.5]], "relaxed_in": "r²SCAN", "starting_structure": "a calculated one from the Alexandria database"}, "values": {"anisotropy_constant_MJ_per_m3": 0.18, "anisotropy_energy_meV_per_magnetic_atom": 0.014, "easy_axis": "a", "hard_axis": "b", "direction_is_clear_of_the_k_point_error": true, "anisotropy_field_T": 0.48, "magnetic_hardness_parameter": 0.5, "bound_on_the_energy_product_kJ_per_m3": 184, "spin_magnetisation_T": 0.96, "orbital_moments_μB": {"spins along a": {"Cr1": -0.008, "Cr2": -0.006, "Mn": 0.011, "Co": 0.034}, "spins along c": {"Cr1": -0.008, "Cr2": -0.013, "Mn": 0.014, "Co": 0.04}}}, "ground_state": {"method": "r²SCAN", "program": "dft", "energy_above_hull_meV_per_atom": 83, "magnetic_order": "ferrimagnetic"}, "notes_on_the_results": {"notes": ["In the calculated order, spins are opposed in all of the Cr1–Cr2 pairs at 2.51 Å and in none of the Co–Cr2 pairs at 2.54 Å. An element's sites are numbered as they come in the structure. The real crystal's pattern can be another.", "Spin–orbit coupling is added to the collinear state by second variation. In r²SCAN the spin moments within atomic spheres are Cr1 −2.62, Cr2 2.39, Mn 3.27, Co 1.26 μB. The magnetic atoms are taken to be those of Cr1, Cr2, Mn and Co.", "The easiest direction is a. Spins along c cost 0.0140 meV per magnetic atom more, and along b, the hardest, 0.0455. The barrier between the first two is K = 0.182 MJ/m³, to within about 0.012 from the k-points and how they are summed.", "In meV per magnetic atom, the energy along c less that along a is made of −0.0107 from spin–orbit coupling in second variation with smearing, +0.0019 from removing the smearing and +0.0229 from the dipolar fields between the atoms (without a sample's shape). Half the change in each element's spin–orbit energy is Cr −0.0116, Mn −0.0211, Co +0.0214. That splits what two elements cause together equally between them, and would add up to the first part if second order were exact.", "Orbital moments are means over a site's atoms, projected on orthogonalised (Löwdin) atomic orbitals, in second variation, and positive where parallel to the atom's spin.", "The elements' parts nearly cancel, so second variation may be far off a self-consistent result.", "The dipolar part is summed over the spin density of the run without spin–orbit coupling. It leaves out each atom's field on itself, taking an atom to be all the points that lie nearest to it. With touching spheres as the atoms, it would be +0.0219 meV per magnetic atom, in place of +0.0229.", "In its projected form, r²SCAN sees the spin density only along the direction that is being tested, so a tilt of the spins away from that direction has no exchange field.", "The finest k-mesh has 7,200 points. The directions' energies are summed on it by tetrahedra, which have no smearing but converge more slowly with the k-mesh. The density, the spin and orbital moments and the elements' shares have a Gaussian smearing of 0.1 eV. The PAW data and the cutoff, of 561 eV, are the defaults of the DFT code."]}, "run_times": {"this_property": ["r²SCAN single point (4 atoms, 900 k-points, spin-polarised): 42 s on 4 vCPUs (Intel Xeon).", "NumPy and SciPy, dipolar sum over the spin density: 3 s on 4 vCPUs (Intel Xeon).", "r²SCAN single point with force-theorem magnetic anisotropy, continued from the converged state (4 atoms, 900 k-points, 7,200-point k-mesh for the non-self-consistent bands, spin-polarised): 5.6 min on 4 vCPUs (Intel Xeon).", "Together these used 25 vCPU-minutes."]}}